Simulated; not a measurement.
{"series": "Core levels after a step on α-cristobalite SiO₂(101) with 4.9 single silanols per nm²: first Si(nPr)(OMe)₃ binds at O–H and loses OMe as MeOH; and in this step H₂O replaces the grafted group's L with OH, releasing HL", "what_changes": "which ligand L reacts", "about": "These values are gathered from the members' own records, and the series may have further members that aren't given here. A pair of members is compared in the methods that have both. The methods disagree on it if two put it in opposite orders, each by more than any stated margin, and it's otherwise too close to tell if one is within that margin. Signs are counted likewise. A percentage is null where the mean size is within the margin. Agreement between methods doesn't show that they're right.", "quantities": [{"quantity": "Si 2p3/2 binding energy from the clean face's vacuum level, in eV", "methods_and_checks": ["Plane-wave PAW DFT in VASP 6.6.1, as the difference of total energies with and without a core hole, corrected on a surface for the hole's periodic images. Each functional takes the same structure, which r²SCAN+rVV10 in our DFT code relaxed, mostly from a learned potential's proposal. Each element's binding energies are tied to one measured line, so the functionals' agreement on their size shows little, and it's their changes between members that test them. The runs have a frozen core, and on our test molecules r²SCAN's 2p shifts of Al, Si, P and S were on average 6 to 7% larger than all-electron PySCF's, by up to 0.6 eV, and some metals' were off by as large a share or more. A small shift whose initial- and final-state parts nearly cancel can be off by a larger one. A member with unlike atoms of an element gives the sort that its note names. Unless the quantity names an element, that atom can be of another element from one member to the next, as the one that binds comes first. Outside metals each face has its own zero, its vacuum level, so a change of binding energy between faces includes that of their potentials, and spectra wouldn't show it as it stands. Members can differ in their site and coverage, and their own records have the known errors."], "members": [{"member": "OMe", "note": "2p3/2 of Si in C4H11O2Si, bonded to 2 O and C, and to O of the surface; its sort is unchecked against measurements", "r²SCAN": 107.78, "HSE06": 107.82, "PBEsol": 107.63}, {"member": "nPr", "note": "2p3/2 of Si in C2H7O3Si, bonded to 3 O, and to O of the surface; its sort is unchecked against measurements", "r²SCAN": 108.36, "HSE06": 108.4, "PBEsol": 108.16}], "agreement": {"margin": 0.1, "all methods": {"on_each_member's_sign": {"agree": 2, "disagree": 0}, "on_each_pair's_order": {"agree": 1, "disagree": 0}}, "HSE06 against r²SCAN": {"on_each_member's_sign": {"agree": 2, "disagree": 0}, "on_each_pair's_order": {"agree": 1, "disagree": 0}, "mean_difference": 0.04, "mean_absolute_difference_as_percent_of_the_mean_size": 0.0, "mean_absolute_difference_in_changes_between_members_as_percent_of_their_mean_size": 0.0}, "PBEsol against r²SCAN": {"on_each_member's_sign": {"agree": 2, "disagree": 0}, "on_each_pair's_order": {"agree": 1, "disagree": 0}, "mean_difference": -0.175, "mean_absolute_difference_as_percent_of_the_mean_size": 0.2, "mean_absolute_difference_in_changes_between_members_as_percent_of_their_mean_size": 8.6}}}, {"quantity": "O 1s binding energy from the clean face's vacuum level, in eV", "methods_and_checks": ["Plane-wave PAW DFT in VASP 6.6.1, as the difference of total energies with and without a core hole, corrected on a surface for the hole's periodic images. Each functional takes the same structure, which r²SCAN+rVV10 in our DFT code relaxed, mostly from a learned potential's proposal. Each element's binding energies are tied to one measured line, so the functionals' agreement on their size shows little, and it's their changes between members that test them. The runs have a frozen core, and on our test molecules r²SCAN's 2p shifts of Al, Si, P and S were on average 6 to 7% larger than all-electron PySCF's, by up to 0.6 eV, and some metals' were off by as large a share or more. A small shift whose initial- and final-state parts nearly cancel can be off by a larger one. A member with unlike atoms of an element gives the sort that its note names. Unless the quantity names an element, that atom can be of another element from one member to the next, as the one that binds comes first. Outside metals each face has its own zero, its vacuum level, so a change of binding energy between faces includes that of their potentials, and spectra wouldn't show it as it stands. Members can differ in their site and coverage, and their own records have the known errors."], "members": [{"member": "OMe", "note": "1s of O in C4H11O2Si, bonded to H and Si; its sort is unchecked against measurements", "r²SCAN": 538.33, "HSE06": 538.31, "PBEsol": 538.31}, {"member": "nPr", "note": "1s of O in C2H7O3Si, bonded to H and Si; its sort is unchecked against measurements", "r²SCAN": 538.51, "HSE06": 538.5, "PBEsol": 538.5}], "agreement": {"margin": 0.1, "all methods": {"on_each_member's_sign": {"agree": 2, "disagree": 0}, "on_each_pair's_order": {"agree": 1, "disagree": 0}}, "HSE06 against r²SCAN": {"on_each_member's_sign": {"agree": 2, "disagree": 0}, "on_each_pair's_order": {"agree": 1, "disagree": 0}, "mean_difference": -0.015, "mean_absolute_difference_as_percent_of_the_mean_size": 0.0, "mean_absolute_difference_in_changes_between_members_as_percent_of_their_mean_size": 5.6}, "PBEsol against r²SCAN": {"on_each_member's_sign": {"agree": 2, "disagree": 0}, "on_each_pair's_order": {"agree": 1, "disagree": 0}, "mean_difference": -0.015, "mean_absolute_difference_as_percent_of_the_mean_size": 0.0, "mean_absolute_difference_in_changes_between_members_as_percent_of_their_mean_size": 5.6}}}, {"quantity": "C 1s binding energy from the clean face's vacuum level, in eV", "methods_and_checks": ["Plane-wave PAW DFT in VASP 6.6.1, as the difference of total energies with and without a core hole, corrected on a surface for the hole's periodic images. Each functional takes the same structure, which r²SCAN+rVV10 in our DFT code relaxed, mostly from a learned potential's proposal. Each element's binding energies are tied to one measured line, so the functionals' agreement on their size shows little, and it's their changes between members that test them. The runs have a frozen core, and on our test molecules r²SCAN's 2p shifts of Al, Si, P and S were on average 6 to 7% larger than all-electron PySCF's, by up to 0.6 eV, and some metals' were off by as large a share or more. A small shift whose initial- and final-state parts nearly cancel can be off by a larger one. A member with unlike atoms of an element gives the sort that its note names. Unless the quantity names an element, that atom can be of another element from one member to the next, as the one that binds comes first. Outside metals each face has its own zero, its vacuum level, so a change of binding energy between faces includes that of their potentials, and spectra wouldn't show it as it stands. Members can differ in their site and coverage, and their own records have the known errors."], "members": [{"member": "OMe", "note": "1s of C in C4H11O2Si, bonded to 3 H and O; its sort is unchecked against measurements", "r²SCAN": 292.08, "HSE06": 292.11, "PBEsol": 291.98}, {"member": "nPr", "note": "1s of C in C2H7O3Si, bonded to 3 H and O; its sort is unchecked against measurements", "r²SCAN": 292.12, "HSE06": 292.15, "PBEsol": 292.04}], "agreement": {"margin": 0.1, "all methods": {"on_each_member's_sign": {"agree": 2, "disagree": 0}, "on_each_pair's_order": {"agree": 0, "disagree": 0, "too_close_to_tell": 1}}, "HSE06 against r²SCAN": {"on_each_member's_sign": {"agree": 2, "disagree": 0}, "on_each_pair's_order": {"agree": 0, "disagree": 0, "too_close_to_tell": 1}, "mean_difference": 0.03, "mean_absolute_difference_as_percent_of_the_mean_size": 0.0, "mean_absolute_difference_in_changes_between_members_as_percent_of_their_mean_size": null}, "PBEsol against r²SCAN": {"on_each_member's_sign": {"agree": 2, "disagree": 0}, "on_each_pair's_order": {"agree": 0, "disagree": 0, "too_close_to_tell": 1}, "mean_difference": -0.09, "mean_absolute_difference_as_percent_of_the_mean_size": 0.0, "mean_absolute_difference_in_changes_between_members_as_percent_of_their_mean_size": null}}}, {"quantity": "shift from the substrate's own line, of a surface atom that the species has changed, in eV", "methods_and_checks": ["Plane-wave PAW DFT in VASP 6.6.1, as the difference of total energies with and without a core hole, corrected on a surface for the hole's periodic images. Each functional takes the same structure, which r²SCAN+rVV10 in our DFT code relaxed, mostly from a learned potential's proposal. Each element's binding energies are tied to one measured line, so the functionals' agreement on their size shows little, and it's their changes between members that test them. The runs have a frozen core, and on our test molecules r²SCAN's 2p shifts of Al, Si, P and S were on average 6 to 7% larger than all-electron PySCF's, by up to 0.6 eV, and some metals' were off by as large a share or more. A small shift whose initial- and final-state parts nearly cancel can be off by a larger one. A member with unlike atoms of an element gives the sort that its note names. Unless the quantity names an element, that atom can be of another element from one member to the next, as the one that binds comes first. Outside metals each face has its own zero, its vacuum level, so a change of binding energy between faces includes that of their potentials, and spectra wouldn't show it as it stands. Members can differ in their site and coverage, and their own records have the known errors."], "members": [{"member": "OMe", "note": "1s of surface O bonded to Si, and to Si of the species; its sort is unchecked against measurements", "r²SCAN": -0.2, "HSE06": -0.22, "PBEsol": -0.19}, {"member": "nPr", "note": "1s of surface O bonded to Si, and to Si of the species; its sort is unchecked against measurements", "r²SCAN": 0.03, "HSE06": 0.01, "PBEsol": 0.03}], "agreement": {"margin": 0.1, "all methods": {"on_each_member's_sign": {"agree": 1, "disagree": 0, "too_close_to_tell": 1}, "on_each_pair's_order": {"agree": 1, "disagree": 0}}, "HSE06 against r²SCAN": {"on_each_member's_sign": {"agree": 1, "disagree": 0, "too_close_to_tell": 1}, "on_each_pair's_order": {"agree": 1, "disagree": 0}, "mean_difference": -0.02, "mean_absolute_difference_as_percent_of_the_mean_size": 17.4, "mean_absolute_difference_in_changes_between_members_as_percent_of_their_mean_size": 0.0}, "PBEsol against r²SCAN": {"on_each_member's_sign": {"agree": 1, "disagree": 0, "too_close_to_tell": 1}, "on_each_pair's_order": {"agree": 1, "disagree": 0}, "mean_difference": 0.005, "mean_absolute_difference_as_percent_of_the_mean_size": 4.3, "mean_absolute_difference_in_changes_between_members_as_percent_of_their_mean_size": 4.3}}}]}